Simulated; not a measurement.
{"material": "Im-3m Ta(110) on Fm-3m DyH₂(111)", "family": "joints between two conductors", "design": {"substrate": "DyH2", "film": "Ta", "fit": 1}, "method": "One abrupt interface between two stoichiometric slabs in vacuum, at 0 K, with the film strained to the substrate. Indices are on the axes of each space group's standard setting. Each crystal was relaxed beforehand in r²SCAN+rVV10 in VASP. The learned potential PET-MAD ranked its faces and endings, and with D3 chose the arrangement, and but for magnetic metals and some other magnets set the film's thinning and inner displacements and each slab's far face, which DFT holds as they are. r²SCAN+rVV10 in our DFT code (PAW, 480 eV, dipole correction) relaxed up to 6 Å on each side of the interface, and the same atoms of each slab alone, for up to three pairs of endings. The values are those of the pair with the highest work of separation less the cost of its two cuts, which is the potential's less what the bare slabs gain in DFT.", "check_against_measurements": {"summary": "The works were compared with published values for 30 pairs. The 6 pairs of solid elements, whose values rest on estimated surface energies, were 0.27 J/m² off (root mean square), but the 24 of a metal on a carbide, nitride or boride, mostly measured as liquid drops and then raised by 28% (the median by which the solid metals' calculated surface energies exceed their liquids' measured surface tensions), were 1.3 J/m² too high on average, and their differences hardly beat predicting none (1.15 against 1.26 J/m²). The work functions of 41 faces, nearly all of elements, were 0.31 eV off, and 0.11 eV too low on average. Works between other compounds, and the distance, are unchecked. About a fifth of the library was added after this comparison: most of its magnets, ordered alloys and semimetals, every crystal of over 24 atoms, and those with Pr, Nd or a noble gas.", "properties": {"work of separation": {"bar": "missed, with an error in a change of 1.18 J/m², against a bar of 0.45 and 1.44 for predicting no change", "least_change_taken_as_resolved": "1.45 J/m²"}, "contact potential": {"bar": "missed, with an error in a change of 0.41 eV, against a bar of 0.30 and 0.82 for predicting no change", "least_change_taken_as_resolved": "0.45 eV"}}}, "known_limit": "Where our DFT code holds a lanthanide's 4f shell in the core, it uses pslibrary's PAW files with an added f projector. That projector was set by agreement with VASP, so a repeat in VASP isn't wholly independent.", "warnings": ["The 4f electrons of Dy are held in the core, as for a trivalent atom, by pslibrary's PAW files with an added f projector that was set by agreement with VASP.", "Nothing tests how far the two crystals would react in time, or whether this interface could be grown. Other faces, endings or oxygen contents can give very different values."], "substrate": {"formula": "DyH2", "space_group": "Fm-3m", "lattice_lengths_A": [5.168, 5.168, 5.168], "face": "(111)", "cells_in_the_ending": 1, "outer_planes_before_relaxing": "H, Dy at 0.7 Å, H at 1.5 Å, H at 3.0 Å", "on_the_relaxed_bare_face": "each element's outermost atom lies at a depth of 0.0 Å for H and 0.9 Å for Dy", "bare_work_function_eV": 2.96}, "film": {"formula": "Ta", "space_group": "Im-3m", "lattice_lengths_A": [3.294, 3.294, 3.294], "face": "(110)", "cells_in_the_ending": 1, "outer_planes_before_relaxing": "Ta, Ta at 2.3 Å", "note": "The lattice lengths are the unstrained crystal's, and the bare levels the strained film's.", "bare_work_function_eV": 4.98}, "fit": "9 cells of Ta(110) on 6 of DyH₂(111), with [3-3-1] along [10-1], in 69.4 Å² and 117 atoms; the film is strained by +3.2% and −2.6% in the plane and +0.2% along its normal", "values": {"work_of_separation_J_per_m2": 2.47, "shortest_distance_across_A": 1.98, "contact_potential_eV": 2.03}, "standard_errors": {}, "definitions": {"work_of_separation_J_per_m2": "The energy to part the interface into two relaxed slabs, with the film still strained.", "shortest_distance_across_A": "The shortest distance between an atom of the substrate and one of the film.", "contact_potential_eV": "The film's work function less the substrate's, on the bare faces that join."}, "search": ["the learned potential PET-MAD, with D3's dispersion, relaxed 32 placings, and has a work of separation of 2.54 J/m² for this one", "DyH₂ ends, before relaxing and in one cell of its face, in H, Dy at 0.7 Å, H at 1.5 Å, H at 3.0 Å", "the potential has no spin, and was given Y in place of Dy"], "other_endings": [], "bonding": "shortest distance across 1.98 Å (Ta–H, the film's atom first); contacts within 1.17 times their covalent radii and 0.7 Å of both atoms' shortest: Ta–H 11.5 per nm² at 1.98–2.10 Å, Ta–Dy 1.4 per nm² at 2.95 Å", "structure": {"cell_A": [[-7.309, 0.0, 0.0], [1.827, -9.495, 0.0], [0.0, 0.0, 35.84]], "symbols": "H Dy H H Dy H H Dy H H Dy H H Dy H H Dy H H Dy H H Dy H H Dy H H Dy H H Dy H H Dy H H Dy H H Dy H H Dy H H Dy H H Dy H H Dy H H Dy H H Dy H H Dy H H Dy H H Dy H H Dy H Ta Ta Ta Ta Ta Ta Ta Ta Ta Ta Ta Ta Ta Ta Ta Ta Ta Ta Ta Ta Ta Ta Ta Ta Ta Ta Ta Ta Ta Ta Ta Ta Ta Ta Ta Ta Ta Ta Ta Ta Ta Ta Ta Ta Ta", "substrate_atoms": 72, "positions_from_the_learned_potential_A": [[-3.66, -4.22, 6.95], [-3.66, -6.33, 7.88], [-1.84, -5.28, 8.56], [-3.66, -6.33, 10.07], [-1.83, -5.28, 10.85], [-3.66, -4.22, 11.59], [-1.82, -5.29, 13.09], [-3.64, -4.23, 13.83], [-3.66, -6.34, 14.57], [-3.59, -4.24, 16.04], [-3.68, -6.35, 16.81], [-1.63, -5.26, 18.14], [-5.49, -1.05, 6.95], [-5.49, -3.17, 7.88], [-3.67, -2.11, 8.56], [-5.49, -3.17, 10.07], [-3.66, -2.11, 10.85], [-5.49, -1.06, 11.59], [-3.66, -2.1, 13.1], [-5.48, -1.05, 13.88], [-5.46, -3.16, 14.58], [-5.48, -1.07, 16.14], [-5.43, -3.24, 16.84], [-3.59, -2.41, 17.74], [-0.01, -4.22, 6.95], [-0.01, -6.33, 7.88], [-5.49, -5.28, 8.56], [-0.01, -6.33, 10.07], [-5.49, -5.28, 10.85], [-0.01, -4.22, 11.59], [-5.48, -5.27, 13.09], [0.01, -4.22, 13.83], [-0.0, -6.33, 14.57], [0.03, -4.19, 16.04], [-0.01, -6.27, 16.82], [-5.45, -5.31, 17.6], [-1.83, -1.05, 6.95], [-1.83, -3.17, 7.88], [-0.01, -2.11, 8.56], [-1.84, -3.17, 10.07], [-0.01, -2.11, 10.85], [-1.84, -1.06, 11.59], [-0.0, -2.1, 13.1], [-1.84, -1.05, 13.86], [-1.82, -3.16, 14.57], [-1.88, -1.04, 16.11], [-1.76, -3.16, 16.81], [-0.02, -1.9, 18.14], [-1.83, -7.38, 6.95], [-3.66, -0.0, 7.88], [-0.01, -8.44, 8.56], [-3.66, -0.0, 10.07], [-0.01, -8.44, 10.85], [-1.84, -7.39, 11.59], [-0.01, -8.44, 13.1], [-1.83, -7.4, 13.86], [-3.67, -0.0, 14.67], [-1.85, -7.41, 16.11], [-3.68, -0.01, 17.04], [-0.01, -8.26, 17.67], [-5.49, -7.38, 6.95], [-0.01, -0.0, 7.88], [-3.67, -8.44, 8.56], [-0.01, -0.0, 10.07], [-3.66, -8.44, 10.85], [-5.49, -7.39, 11.59], [-3.65, -8.45, 13.1], [-5.49, -7.39, 13.83], [1.81, -9.49, 14.59], [-5.51, -7.37, 16.03], [1.77, -9.48, 16.84], [-3.82, -8.42, 17.68], [-0.52, -4.3, 28.89], [-0.23, -5.88, 26.68], [-0.53, -4.3, 24.31], [-0.21, -5.87, 21.92], [-0.58, -4.32, 19.63], [-3.16, -3.25, 28.89], [-2.86, -4.83, 26.68], [-3.17, -3.25, 24.31], [-2.88, -4.83, 21.94], [-3.3, -3.14, 19.56], [-5.19, -5.36, 28.89], [-4.89, -6.94, 26.68], [-5.2, -5.36, 24.31], [-4.89, -6.93, 21.95], [-5.21, -5.37, 19.56], [0.09, -7.47, 28.89], [0.38, -9.05, 26.68], [0.08, -7.47, 24.31], [0.39, -9.03, 21.99], [0.16, -7.68, 19.57], [-2.55, -6.41, 28.89], [-2.26, -7.99, 26.68], [-2.56, -6.41, 24.31], [-2.25, -7.94, 22.03], [-2.44, -6.37, 19.66], [-4.58, -8.52, 28.89], [-6.11, -0.61, 26.68], [-4.59, -8.52, 24.31], [-6.12, -0.61, 21.98], [-4.44, -8.45, 19.59], [-1.13, -1.14, 28.89], [-0.83, -2.72, 26.68], [-1.14, -1.14, 24.31], [-0.85, -2.74, 21.96], [-1.17, -1.16, 19.66], [-3.77, -0.08, 28.89], [-3.47, -1.66, 26.68], [-3.78, -0.08, 24.31], [-3.48, -1.72, 22.03], [-3.76, -0.11, 19.99], [-5.8, -2.19, 28.89], [-5.5, -3.77, 26.68], [-5.81, -2.19, 24.31], [-5.53, -3.79, 21.94], [-5.92, -2.08, 19.66]], "relaxed_positions_A": [[-3.66, -4.22, 6.95], [-3.66, -6.33, 7.88], [-1.84, -5.28, 8.56], [-3.66, -6.33, 10.07], [-1.83, -5.28, 10.85], [-3.66, -4.22, 11.59], [-1.81, -5.29, 13.07], [-3.63, -4.23, 13.83], [-3.65, -6.34, 14.55], [-3.59, -4.24, 16.04], [-3.7, -6.35, 16.78], [-1.69, -5.25, 18.03], [-5.49, -1.05, 6.95], [-5.49, -3.17, 7.88], [-3.67, -2.11, 8.56], [-5.49, -3.17, 10.07], [-3.66, -2.11, 10.85], [-5.49, -1.06, 11.59], [-3.66, -2.11, 13.08], [-5.49, -1.05, 13.87], [-5.45, -3.16, 14.56], [-5.49, -1.07, 16.14], [-5.44, -3.25, 16.81], [-3.61, -2.42, 17.67], [-0.01, -4.22, 6.95], [-0.01, -6.33, 7.88], [-5.49, -5.28, 8.56], [-0.01, -6.33, 10.07], [-5.49, -5.28, 10.85], [-0.01, -4.22, 11.59], [-5.48, -5.27, 13.07], [0.01, -4.21, 13.82], [-0.0, -6.32, 14.56], [0.02, -4.19, 16.05], [0.01, -6.27, 16.79], [-5.45, -5.31, 17.52], [-1.83, -1.05, 6.95], [-1.83, -3.17, 7.88], [-0.01, -2.11, 8.56], [-1.84, -3.17, 10.07], [-0.01, -2.11, 10.85], [-1.84, -1.06, 11.59], [0.0, -2.1, 13.07], [-1.84, -1.05, 13.84], [-1.82, -3.15, 14.56], [-1.87, -1.05, 16.11], [-1.76, -3.14, 16.82], [-0.02, -1.95, 18.04], [-1.83, -7.38, 6.95], [-3.66, -0.0, 7.88], [-0.01, -8.44, 8.56], [-3.66, -0.0, 10.07], [-0.01, -8.44, 10.85], [-1.84, -7.39, 11.59], [-0.01, -8.44, 13.08], [-1.82, -7.4, 13.84], [-3.66, 0.0, 14.66], [-1.84, -7.4, 16.1], [-3.67, 0.01, 16.96], [-0.0, -8.27, 17.57], [-5.49, -7.38, 6.95], [-0.01, -0.0, 7.88], [-3.67, -8.44, 8.56], [-0.01, -0.0, 10.07], [-3.66, -8.44, 10.85], [-5.49, -7.39, 11.59], [-3.65, -8.45, 13.08], [-5.49, -7.38, 13.81], [1.82, -9.47, 14.57], [-5.5, -7.37, 16.02], [1.77, -9.45, 16.81], [-3.79, -8.43, 17.62], [-0.54, -4.33, 28.77], [-0.25, -5.91, 26.56], [-0.55, -4.32, 24.19], [-0.24, -5.91, 21.85], [-0.61, -4.36, 19.58], [-3.18, -3.27, 28.77], [-2.88, -4.85, 26.56], [-3.19, -3.27, 24.19], [-2.91, -4.85, 21.86], [-3.37, -3.19, 19.51], [-5.21, -5.38, 28.77], [-4.91, -6.96, 26.56], [-5.22, -5.38, 24.19], [-4.9, -6.94, 21.87], [-5.24, -5.39, 19.48], [0.07, -7.49, 28.77], [0.36, -9.07, 26.56], [0.06, -7.49, 24.19], [0.39, -9.06, 21.9], [0.14, -7.7, 19.52], [-2.57, -6.44, 28.77], [-2.28, -8.02, 26.56], [-2.58, -6.43, 24.19], [-2.28, -7.99, 21.93], [-2.47, -6.38, 19.6], [-4.6, -8.55, 28.77], [-6.13, -0.63, 26.56], [-4.61, -8.54, 24.19], [-6.14, -0.63, 21.89], [-4.46, -8.44, 19.56], [-1.15, -1.16, 28.77], [-0.85, -2.74, 26.56], [-1.16, -1.16, 24.19], [-0.88, -2.78, 21.89], [-1.19, -1.18, 19.6], [-3.79, -0.11, 28.77], [-3.49, -1.69, 26.56], [-3.8, -0.1, 24.19], [-3.5, -1.73, 21.94], [-3.78, -0.17, 19.9], [-5.82, -2.22, 28.77], [-5.52, -3.8, 26.56], [-5.83, -2.21, 24.19], [-5.54, -3.82, 21.87], [-5.97, -2.16, 19.62]], "largest_force_eV_per_A": 0.056}, "run_times": ["structure search with the learned potential PET-MAD and D3 (117 atoms): 245 s on 16 vCPUs (AMD EPYC).", "r²SCAN+rVV10 relaxation of a slab in our DFT code, 3 runs (45 to 117 atoms): 46 to 172 s each on 16 vCPUs (AMD EPYC, Intel Xeon).", "r²SCAN+rVV10 single point of a slab in our DFT code, 3 runs (45 to 117 atoms): 46 to 316 s each on 16 vCPUs (AMD EPYC)."]}